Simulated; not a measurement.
{"formula": "Pd4Ag", "space_group": "R-3m", "property": "magnetic moments under pressure", "method": {"name": "r²SCAN, from cells of slightly less and more volume with the shape and atoms relaxed, at 0 K", "program": "dft", "known_error": "In our tests of r²SCAN on three strongly magnetic metals, the net moment's fall with pressure was within 12% of the measured one in two of them, but three times too small in YFe₂, and in 29 crystals whose d ln m/d ln V was 1 or more, another meta-GGA found no magnetic order in half, and typically differed by a factor of two in the rest."}, "caution": "The crystal's structure or ground state is in some doubt; see the notes after the results.", "values": {"log_moment_slope_with_log_volume": 0.56, "hydrostatic_bulk_modulus_GPa": 165}, "structure": {"cell": {"a": 2.785, "c": 34.309}, "sites": [["Pd", "6c", 0, 0, 0.1994], ["Pd", "6c", 0, 0, 0.4014], ["Ag", "3a", 0, 0, 0]], "relaxed_in": "r²SCAN", "starting_structure": "a guess, made by putting other elements into another crystal's structure, and relaxing or resizing it with learned potentials"}, "ground_state": {"method": "r²SCAN", "program": "dft", "energy_above_hull_meV_per_atom": 14, "magnetic_order": "ferromagnetic", "kind_of_order_is_decided_in_this_method": false}, "notes_on_the_results": {"notes": ["With 2% less and more volume (steps of 0.02 in ln V), and the shape and atoms relaxed, in the same magnetic order, the pressure changes by +3.48 and −3.11 GPa, which is a bulk modulus of 165 GPa. Each 1% of volume changes a by 0.33% and c by 0.33%.", "The integral of the spin density's size, which is 0.28 μB per atom, changes by −1.21% when squeezed and by +1.05% when stretched, so d ln m/d ln V is 0.56. The net moment changes by −0.012 and +0.010 μB per formula unit.", "The remaining notes are on the crystal's structure and ground state.", "The magnetic order is undecided, since the lowest states are too close to rank with confidence. DFT often gives a metal weak moments that the real one lacks, so this one's may not be real."]}, "run_times": {"this_property": ["r²SCAN relaxation in a fixed cell, 7 runs (5 atoms, 1,323 k-points, spin-polarised): from 11 s (1 step) to 42 s (3 steps) on 16 vCPUs (Intel Xeon), summing to 2.3 min."]}}